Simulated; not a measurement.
{"property": "core-level binding energies and their shifts (XPS)", "surface": "hydroxylated monoclinic HfO₂(-111), with 2.3 terminal OH and 2.3 bridging OH per nm²", "species": "SiCl2 (silicon dichloride), after a reaction on the surface. It is split into ClSi (bonded to the surface's Hf and O) and Cl (bonded to the surface's Hf). Within the adsorbate 1 Si–Cl bond opened.", "structure_from": "r²SCAN+rVV10 in our DFT code relaxed it, after a search with a learned potential. That search was for the whole adsorbate and met this product on the way, so other products may lie lower, and the barrier to it wasn't calculated. In that functional it lies at -3.16 eV from the clean slab and the free adsorbate.", "series": ["Core levels of the products of the adsorption of SiCl2 on hydroxylated crystalline oxides, changing the oxide", "Core levels of the products of the adsorption of SiCl2 on the metals, nitrides and oxides that meet in selective deposition, changing the surface", "Core levels of the products of the adsorption of SiCl2 on monoclinic HfO₂(-111), changing how the surface is ended"], "slab": "The slab was cut from the bulk crystal, with 3 trilayers, of which the lowest is held. Water was split on it, at places that were sought with the learned potential PET-MAD and ranked in r²SCAN+rVV10. Its back has the same ending, which is held too. Here its cell has 12 H, 78 O, 36 Hf, Si and 2 Cl in all, on 1.31 nm², which makes 0.76 of the added species per nm². A terminal OH can lean over to bridge two Hf at almost no change of energy, so an adsorbate can move it. On the like face of ZrO₂ every OH is bridging.", "definition": "A binding energy is the energy that takes one electron out of that atom's core shell, with the other electrons relaxed and the nuclei held, as in the main line of an X-ray photoelectron spectrum (XPS). It counts from the clean face's vacuum level, with the substrate's own lines held where they are on the clean face, as spectra are aligned in practice. A measured spectrum counts from the sample's Fermi level, and so lies several eV lower, so it's the distances between the lines here, the substrate's included, that compare with one. A shift is this line less the other, so that a positive one is a higher binding energy. Its initial-state part is the change in the depth of the shell's Kohn–Sham level without a hole, and its final-state part is the rest, which is negative where the hole is better screened. Satellites, multiplets and vibrations are left out.", "method": "Plane-wave PAW DFT in VASP 6.6.1, in r²SCAN, HSE06 and PBEsol, all on that one structure, with a cutoff of 450 eV, real-space projectors, Gaussian smearing of 0.05 eV, the Γ point, and the Coulomb kernel cut off across the vacuum. The PAW files are H, O, Hf_sv_GW, Si_GW and Cl_GW. Each energy is the difference of two self-consistent total energies, with and without the hole (ΔSCF). The hole is spherical and has no spin, and the rest of the core is frozen. The runs have no spin. The electron leaves the slab. Our own classical correction turns the thin slab, with a hole in every cell, into a thick solid with one hole. It treats the hole as a charge in a layered dielectric (after Komsa and Pasquarello, Phys. Rev. Lett. 110, 095505, 2013), whose permittivity is the slab's own answer to a field in r²SCAN. With a hole the bands' fillings are held, with few or no empty bands, so VASP's warnings of too few bands and of their order are expected. The energy is minimised until a step gains under 3 meV, or for at most 16 steps (twice, if those still gain over 30), in PBEsol from the ground state's orbitals, and then in each other functional from the last one's. That aims at the state which grows out of the ground state, though where the hole pulls an empty level down, electrons can drift into it. Charges are Bader's, from critic2, and count the hole's own. They're only a rough guide to a shift, since a hole makes its atom's basin swell, and the border between two atoms of one element moves easily. So a species' gain of Bader electrons overstates what the hole draws from the slab, most of all where its atom is bonded to the surface. A bond here is a distance within about 0.4 Å of the sum of two covalent radii.", "scale": "The calculation gives only differences, so each functional is made to match one measured line of each element, which no shift depends on: Si 2p3/2 at 107.1 eV in SiH4 gas (our estimate from the 107.3 eV that Ozaki et al., 2016 give for Si 2p, which we take for the doublet's centre); Cl 2p3/2 at 207.39 eV in HCl gas (as given by Beach, 1985); Hf 4f7/2 at 14.2 eV from the Fermi level in hafnium (as given by the X-Ray Data Booklet), with HSE06 made to match r²SCAN on HfCl4 gas instead; O 1s at 539.9 eV in H2O gas (as given by Ozaki et al., 2016). ", "known_errors": "Our lab check was on OH, water and small molecules on oxides, half of them on TiO₂. r²SCAN missed 14 measured shifts between two lines of one element in one sample by 0.30 eV on average, or 11% of their mean size (HSE06 by 0.31 eV and PBEsol by 0.29 eV), and by 1.1 at most, and had the right sign in 14 of the 14 of 0.2 eV or more. It missed 4 distances between lines of unlike elements by 0.34 eV on average, or 0.16% (HSE06 by 0.26 eV and PBEsol by 0.53 eV), and by 0.5 at most. That met our own marks. It had no case like this one, with such a species on this sort of substrate, so these values' errors may be larger. A transition metal's own line in a compound is less sure: r²SCAN missed 6 measured shifts of Ti, Cr, Fe and Co between gases by 0.45 eV on average, or 18% (HSE06 by 0.30 eV). The scale of Hf is set in a metallic crystal, and carries over to other materials less well. On such scales r²SCAN's binding energies of gases were off from measurements by -0.1 to +0.1 eV for Sn, -1.2 to -0.3 eV for Ti, -1.1 to -0.3 eV for Cr, +0.3 to +0.4 eV for Fe and +0.2 to +0.9 eV for Co (at most 0.3%), and no other element was tested. A distance between such a line and another element's has that error too, and shifts between like compounds should be surer. On the molecules by which we chose the PAW files, r²SCAN's shifts differed on average from those of all-electron PySCF, whose whole core relaxes, by 0.18 eV for Si (7%; 6 molecules; 0.11 eV in the final-state part alone), 0.09 eV for Cl (3%; 7 molecules; 0.03 eV in the final-state part alone), 0.04 eV for Hf (2%; 3 molecules; 0.25 eV in the final-state part alone) and 0.03 eV for O (2%; 8 molecules; 0.05 eV in the final-state part alone). In tests on a few insulators and semiconductors, a line moved by 0.03 eV on average and 0.16 at most with the holes twice as far apart, at the same coverage (21 holes, in PBEsol); by 0.03 eV on average and 0.10 at most with a thicker slab (9 holes, in PBEsol); by 0.01 eV on average and 0.08 at most with a finer k-mesh (15 holes, in PBEsol); by 0.03 eV on average and 0.13 at most with a cutoff of 600 eV and exact projectors (9 holes, in r²SCAN). Between our thin slabs of one compound, the distance of the substrate's own lines from each other varies by up to about 0.4 eV (0.7 in SrTiO₃). No shift of a surface species from a free molecule was checked against measurements, and such a one also has the error of the face's vacuum level. The lines are for this coverage, and include the field of the species in the other cells. In three PBEsol tests outside metals, a quarter of the coverage moved a line by 0.14 to 0.37 eV, or 14 to 27% of the species' change to the vacuum level. A line also depends on its structure: bonds 0.02 Å shorter moved one molecule's Hf 4f by 0.22 eV.", "substrate": {"about": "Its own lines are of a hole on one atom near the clean slab's middle, which is only 5 Å under its outermost atoms, moved by their initial-state shifts to the mean of that element's atoms there.", "binding_energy_eV": {"Hf 4f7/2": {"r²SCAN": 21.33, "HSE06": 21.31, "PBEsol": 20.97}, "O 1s": {"r²SCAN": 535.2, "HSE06": 535.2, "PBEsol": 535.35}}, "standard_deviation_of_those_atoms'_levels_in_r²SCAN_eV": {"Hf": 0.05, "O": 0.21}, "electronic_permittivity_in_the_slab's_middle_in_r²SCAN": 4.5, "change_of_the_vacuum_level_from_the_clean_face's_in_r²SCAN_eV": 0.32}, "lines": [{"line": "Si 2p3/2", "atom": "Si1", "which_is": "Si in ClSi, bonded to Cl, and to 2 O of the surface", "atoms_like_it_with_itself": 1, "bond_lengths_ang": {"Cl": [2.18], "surface O": [1.72, 1.76]}, "height_over_the_clean_face's_outermost_heavy_atom_ang": 0.4, "binding_energy_eV": {"r²SCAN": 106.65, "HSE06": 106.79, "PBEsol": 106.61}, "shifts": [{"from": "free SiCl2's Si bonded to 2 Cl", "eV": {"r²SCAN": -2.57, "HSE06": -2.64, "PBEsol": -2.62}, "initial-state_part_in_r²SCAN_eV": -0.89, "final-state_part_in_r²SCAN_eV": -1.68}], "in_r²SCAN": {"bader_charge_without_and_with_the_hole_e": [1.68, 1.79], "species'_gain_of_bader_electrons_with_the_hole": 0.54, "correction_for_the_hole's_images_already_included_eV": 2.49}}, {"line": "Cl 2p3/2", "atom": "Cl2", "which_is": "Cl, bonded to Hf of the surface", "atoms_like_it_with_itself": 1, "bond_lengths_ang": {"surface Hf": [2.48]}, "height_over_the_clean_face's_outermost_heavy_atom_ang": 0.9, "binding_energy_eV": {"r²SCAN": 202.86, "HSE06": 202.85, "PBEsol": 202.94}, "shifts": [{"from": "free SiCl2's Cl bonded to Si", "eV": {"r²SCAN": -3.27, "HSE06": -3.25, "PBEsol": -3.2}, "initial-state_part_in_r²SCAN_eV": -2.01, "final-state_part_in_r²SCAN_eV": -1.26}], "in_r²SCAN": {"bader_charge_without_and_with_the_hole_e": [-0.71, 0.05], "species'_gain_of_bader_electrons_with_the_hole": 0.22, "correction_for_the_hole's_images_already_included_eV": 2.58}}, {"line": "Cl 2p3/2", "atom": "Cl3", "which_is": "Cl in ClSi, bonded to Si, and to Hf of the surface", "atoms_like_it_with_itself": 1, "bond_lengths_ang": {"Si": [2.18], "surface Hf": [2.9]}, "height_over_the_clean_face's_outermost_heavy_atom_ang": 1.0, "binding_energy_eV": {"r²SCAN": 204.28, "HSE06": 204.26, "PBEsol": 204.26}, "shifts": [{"from": "free SiCl2's Cl bonded to Si", "eV": {"r²SCAN": -1.85, "HSE06": -1.83, "PBEsol": -1.89}, "initial-state_part_in_r²SCAN_eV": -0.42, "final-state_part_in_r²SCAN_eV": -1.43}], "in_r²SCAN": {"bader_charge_without_and_with_the_hole_e": [-0.74, -0.01], "species'_gain_of_bader_electrons_with_the_hole": 0.23, "correction_for_the_hole's_images_already_included_eV": 2.56}}, {"line": "Hf 4f7/2", "atom": "Hf4", "which_is": "surface Hf bonded to 6 O, and to Cl of the species", "atoms_like_it_with_itself": 2, "bond_lengths_ang": {"O": [2.1, 2.13, 2.16, 2.17, 2.18, 2.23], "species Cl": [2.48]}, "height_over_the_clean_face's_outermost_heavy_atom_ang": -1.5, "binding_energy_eV": {"r²SCAN": 21.42, "HSE06": 21.4, "PBEsol": 21.06}, "shifts": [{"from": "the substrate's own line", "eV": {"r²SCAN": 0.09, "HSE06": 0.09, "PBEsol": 0.09}, "initial-state_part_in_r²SCAN_eV": 0.02, "final-state_part_in_r²SCAN_eV": 0.07}], "in_r²SCAN": {"bader_charge_without_and_with_the_hole_e": [2.65, 2.77], "range_of_the_like_atoms'_initial-state_shifts_from_this_one_eV": [0.0, 0.18], "correction_for_the_hole's_images_already_included_eV": 2.34}}, {"line": "O 1s", "atom": "O5", "which_is": "surface O bonded to 3 Hf, and to Si of the species", "atoms_like_it_with_itself": 1, "bond_lengths_ang": {"Hf": [2.29, 2.3, 2.3], "species Si": [1.72]}, "height_over_the_clean_face's_outermost_heavy_atom_ang": -1.3, "binding_energy_eV": {"r²SCAN": 536.2, "HSE06": 536.21, "PBEsol": 536.28}, "shifts": [{"from": "the substrate's own line", "eV": {"r²SCAN": 1.0, "HSE06": 1.01, "PBEsol": 0.93}, "initial-state_part_in_r²SCAN_eV": 0.65, "final-state_part_in_r²SCAN_eV": 0.35}], "in_r²SCAN": {"bader_charge_without_and_with_the_hole_e": [-1.52, -0.92], "correction_for_the_hole's_images_already_included_eV": 2.4}}, {"line": "O 1s", "atom": "O6", "which_is": "surface O bonded to H and Hf, and to Si of the species", "atoms_like_it_with_itself": 1, "bond_lengths_ang": {"H": [0.96], "Hf": [2.23], "species Si": [1.76]}, "height_over_the_clean_face's_outermost_heavy_atom_ang": 0.1, "binding_energy_eV": {"r²SCAN": 538.09, "HSE06": 538.06, "PBEsol": 538.05}, "shifts": [{"from": "the substrate's own line", "eV": {"r²SCAN": 2.89, "HSE06": 2.87, "PBEsol": 2.7}, "initial-state_part_in_r²SCAN_eV": 1.69, "final-state_part_in_r²SCAN_eV": 1.2}], "in_r²SCAN": {"bader_charge_without_and_with_the_hole_e": [-1.43, -0.92], "correction_for_the_hole's_images_already_included_eV": 2.48}}], "agreement_of_the_functionals": {"shifts_whose_sign_they_agree_on": 5, "shifts_whose_sign_they_disagree_on": 0, "other_shifts_within_0.1_eV_of_zero_in_one_or_more": 1, "their_mean_span": "0.08 eV, or 4% of the shifts' mean size"}, "clean_face's_top_atoms'_binding_energies_in_r²SCAN_eV": ["O bonded to H and Hf, 0.0 Å deep: 535.96", "Hf bonded to 7 O, 1.9 Å deep: 21.28", "Hf bonded to 7 O, 2.2 Å deep: 21.59", "O bonded to H and 2 Hf, 0.6 Å deep: 536.22", "O bonded to 3 Hf, 1.3 Å deep: 534.75", "O bonded to 3 Hf, 1.2 Å deep: 535.15", "Hf bonded to 6 O, 1.9 Å deep: 21.52", "O bonded to 4 Hf, 2.8 Å deep: 535.51", "O bonded to 3 Hf, 2.0 Å deep: 534.75", "O bonded to 3 Hf, 1.7 Å deep: 535.11", "O bonded to 3 Hf, 3.2 Å deep: 535.19"], "structure": {"about": "In Å, with z along the outward normal. The atoms with lines are numbered, and the rest of the species and the slab's nearest atoms follow.", "cell_ang": [[11.87, 0.0, 0.0], [-4.945, 11.033, 0.0], [0.0, 0.0, 22.0]], "atoms": ["Si1 0.00 0.00 0.00", "Cl2 6.16 -2.13 0.49", "Cl3 0.60 -2.02 0.56", "Hf4 6.71 -2.05 -1.92", "O5 0.19 -0.29 -1.68", "O6 -1.73 -0.20 -0.28", "H -2.40 -0.09 0.40", "O 8.03 -0.44 -2.22", "O 7.79 -2.93 -3.53", "O 4.97 -2.00 -3.19", "O 5.83 -4.03 -1.90", "O 8.55 -2.89 -1.10", "Hf -1.93 0.08 -2.48", "O 5.65 -0.11 -1.66", "Hf 1.20 1.72 -2.09", "Hf 0.68 -2.46 -2.30", "O -1.37 -1.88 -3.03", "O -0.63 1.65 -3.22", "H 8.50 -3.18 -0.18", "H 4.21 -4.07 0.17", "O 2.09 0.65 -3.56", "O 2.64 -1.79 -2.18", "O 2.85 0.86 -1.09", "O -2.94 1.91 -2.18", "O 11.29 -4.00 -1.62", "Hf 3.77 -3.63 -2.36", "Hf 9.49 -3.89 -2.67", "Hf 6.88 1.38 -2.36", "Hf 3.86 -0.19 -2.66", "O 0.70 -2.58 -4.30"]}, "run_times": ["the ground state of a slab in VASP, in PBEsol and then r²SCAN and then HSE06, with its answer to a field (129 atoms): 3,558 s on 16 vCPUs (AMD EPYC).", "a core hole of a slab in VASP, in PBEsol and then r²SCAN and then HSE06, 6 runs (129 atoms): 1,927 to 3,288 s each on 16 vCPUs (AMD EPYC, Intel Xeon)."]}